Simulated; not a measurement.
{"formula": "SnTaO3", "space_group": "C2", "property": "electronic permittivity and Born charges", "method": {"name": "HSE06 perturbation theory, with the ions held, on the structure from r²SCAN", "program": "dft", "known_error": "In our tests of HSE06 on 19 crystals without moments, the electronic permittivity was typically 2% from the measured one, and at worst 35% too low."}, "notes": ["HSE06, or a U, can also open a gap in a crystal that is really a metal, and an insulator's response then doesn't apply to it."], "caution": "The crystal's structure or ground state is in some doubt; see the notes after the results.", "values": {"electronic_permittivity": null, "refractive_index": null, "principal_refractive_indices": null, "birefringence": null, "reflectance_below_the_gap": null, "electronic_polarisability_Å3_per_formula_unit": null, "electronic_permittivity_tensor": null, "born_charges_e": null}, "structure": {"cell": {"a": 5.303, "b": 9.185, "c": 7.049, "beta": 103.35}, "sites": [["Sn", "2a", 0, 0, 0], ["Sn", "2a", 0, 0.3326, 0], ["Ta", "2b", 0, 0.1632, 0.5], ["Ta", "2b", 0, 0.5016, 0.5], ["O", "4c", 0.0486, 0.3298, 0.3336], ["O", "4c", 0.1436, 0.0267, 0.3299], ["O", "4c", 0.1517, 0.6284, 0.3395]], "relaxed_in": "r²SCAN", "starting_structure": "a calculated one from the Alexandria database"}, "ground_state": {"method": "r²SCAN", "program": "dft", "energy_above_hull_meV_per_atom": 108, "magnetic_order": "none"}, "notes_on_the_results": {"notes": ["No permittivity is given. The response's own run in HSE06 ended with no gap, or almost none. It had only one start, so its state needn't be the lowest.", "The crystal has no gap in r²SCAN, and a separate run found one of 0.06 eV in HSE06. Band gap in HSE06, with spin–orbit coupling: none, or under 0.05 eV, against 0.06 eV without it.", "The remaining notes are on the crystal's structure and ground state.", "The ground state's bands, in r²SCAN, touch or overlap only slightly, and that functional can close a real gap."]}, "run_times": {"this_property": ["HSE06 single point (10 atoms, 45 k-points): 62 s on 16 vCPUs (AMD EPYC)."]}}